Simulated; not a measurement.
{"formula": "HgI2", "space_group": "P4_2/nmc", "property": "dielectric response", "method": {"name": "r²SCAN perturbation theory for the field, and r²SCAN+rVV10 finite displacements for the vibrations, at 0 K", "program": "dft", "known_error": "In our tests against measurements, in r²SCAN, electronic permittivities of main-group and closed-shell compounds were typically 4% too high (65 crystals)."}, "notes": ["In our tests on crystals that have gaps under 1.5 eV and no Pb or Bi, the electronic permittivity was up to 40% off.", "The indices and the reflectance, at normal incidence, hold well below the gap and above the vibrations, and the polarisability is by Clausius and Mossotti's relation. A single permittivity is a mean over directions, and the single index and the reflectance follow from the mean electronic permittivity. The principal indices are listed lowest first, and the birefringence is their spread.", "Tensors have x along a and y in the plane of a and b, and a Born tensor is that of the atom at its site's listed position, with a row for each direction of the field.", "The listed frequencies are harmonic, at Γ and transverse, with each degenerate set given once. Stability away from Γ wasn't calculated.", "The values leave out spin–orbit coupling.", "The remaining notes are on the crystal's structure and ground state.", "The gap of a halide in r²SCAN+rVV10 is typically 25 to 35% too narrow, by our tests.", "With spin–orbit coupling a gap in r²SCAN+rVV10 is usually too narrow, so it needn't be nearer the real one than the gap without."], "caution": "Some of these results are doubtful; see the notes after them.", "values": {"static_permittivity": null, "electronic_permittivity": 5.49, "ionic_permittivity": null, "refractive_index": 2.34, "principal_refractive_indices": [2.278, 2.375, 2.375], "birefringence": 0.098, "reflectance_below_the_gap": 0.161, "electronic_polarisability_Å3_per_formula_unit": 17.3, "static_permittivity_tensor": null, "electronic_permittivity_tensor": [[5.64, 0, 0], [0, 5.64, 0], [0, 0, 5.19]], "born_charges_e": [{"site": "Hg", "mean": 2.64, "tensor": [[2.88, 0, 0], [0, 2.88, 0], [0, 0, 2.16]]}, {"site": "I", "mean": -1.32, "tensor": [[-0.48, 0, 0], [0, -2.4, 0], [0, 0, -1.08]]}], "infrared_active_frequencies_cm-1": [12, 101, 120], "permittivity_that_each_adds": null, "other_optical_frequencies_cm-1": [17, 29, 29, 102, 110, 110, 136], "highest_polar_longitudinal_frequency_cm-1": 133}, "measured": ["Measured: highest zone-centre phonon 144 cm⁻¹ (red, single crystal, B1g mode; some weaker modes not observed, Raman).", "Measured: refractive index 2.45 (at 589 nm, lower of two listed values).", "Measured: refractive index 2.5 (at 589 nm).", "Measured: size of the birefringence 0.293 (tetragonal, at 589 nm)."], "structure": {"origin_choice": 2, "cell": {"a": 4.4, "c": 12.466}, "sites": [["Hg", "2a", 0.75, 0.25, 0.75], ["I", "4d", 0.25, 0.25, 0.1085]], "relaxed_in": "r²SCAN+rVV10", "starting_structure": "a measured one from the Crystallography Open Database"}, "ground_state": {"method": "r²SCAN+rVV10", "program": "dft", "energy_above_hull_meV_per_atom": 0, "magnetic_order": "none"}, "notes_on_the_results": {"notes": ["The least direct gap is only 1.46 eV in r²SCAN+rVV10, whose gaps are usually too narrow, so the electronic permittivity and the figures that grow with it may be too large. In our tests r²SCAN's ε∞ was 7% above measurement in GaAs, but 29% in Cu₂O, whose band edge has d states.", "The static permittivity is too unsure to count as a result. A polar vibration, at 12 cm⁻¹, is too near zero to tell whether the crystal would distort, since for such a vibration a real frequency under 20 cm⁻¹ can't be told from an imaginary one. As calculated, the static permittivity would be 47.8 in the plane of a and b and 6.37 along c, with a mean of 34.0. The polar vibrations' mean frequency, weighted by what each adds and taken over inverse squares, is only roughly 12 cm⁻¹.", "The lowest optical vibration's kinetic energy is 71% I and 29% Hg, and the highest one's 51% Hg and 49% I.", "The structure's symmetry forbids piezoelectricity."]}, "run_times": {"this_property": ["r²SCAN+rVV10 finite-difference Γ-point phonons with their ground state, 2 runs (6 atoms): 20 s (100 k-points) and 51 s (384 k-points) on 16 vCPUs (AMD EPYC).", "r²SCAN DFPT permittivity and Born charges with their ground state (6 atoms, 100 k-points, further k-points of its own for the field's response): 26 s on 16 vCPUs (AMD EPYC).", "Together these used 26 vCPU-minutes."]}}